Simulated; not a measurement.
{"formula": "CaLuCuSeS2", "space_group": "Cmcm", "property": "electric field gradients and quadrupole couplings", "method": {"name": "r²SCAN", "program": "dft", "known_error": "In our tests on 74 crystals, 83 quadrupole couplings of various elements lay typically 10% from the measured ones, and within 25% four times in five, though small ones can be far off."}, "notes": ["The gradients are for atoms at rest. Vzz is the tensor's principal value of largest size. A coupling is the size of eQVzz/h, for the isotope's tabulated quadrupole moment Q (Stone, IAEA, INDC(NDS)-0833, 2021).", "Spin–orbit coupling is left out, which can move the gradients at and beside Lu. In our tests it moved some heavy elements' by next to nothing, and Bi's in Bi₂Se₃ by over half.", "The remaining notes are on the crystal's structure and ground state.", "r²SCAN puts Cu's and Ag's filled d levels too high, so such a compound's gap is typically 0.6 to 1.1 eV too narrow, and can close."], "values": {"sites": {"Ca": {"Vzz_1e21_V_per_m2": -1.48, "asymmetry": 0.74, "isotope": "43Ca", "quadrupole_coupling_size_MHz": 1.46, "highest_NQR_line_MHz": 0.294}, "Lu": {"Vzz_1e21_V_per_m2": 8.28, "asymmetry": 0.33, "isotope": "175Lu", "quadrupole_coupling_size_MHz": 699, "highest_NQR_line_MHz": 148}, "Cu": {"Vzz_1e21_V_per_m2": 2.47, "asymmetry": 0.45, "Vzz_axis": "along a", "isotope": "63Cu", "quadrupole_coupling_size_MHz": 13.2, "highest_NQR_line_MHz": 6.8}, "Se": {"Vzz_1e21_V_per_m2": -5.88, "asymmetry": 0.12}, "S": {"Vzz_1e21_V_per_m2": 3.52, "asymmetry": 0.25, "isotope": "33S", "quadrupole_coupling_size_MHz": 5.91, "highest_NQR_line_MHz": 2.99}}}, "structure": {"cell": {"a": 3.837, "b": 12.841, "c": 10.316}, "sites": [["Ca", "4c", 0, 0.2315, 0.25], ["Lu", "4a", 0, 0, 0], ["Cu", "4c", 0, 0.5249, 0.25], ["Se", "4c", 0, 0.9063, 0.25], ["S", "8f", 0, 0.3665, 0.5737]], "relaxed_in": "r²SCAN", "starting_structure": "a calculated one from the Open Quantum Materials Database"}, "ground_state": {"method": "r²SCAN", "program": "dft", "energy_above_hull_meV_per_atom": 17, "magnetic_order": "none"}, "notes_on_the_results": {"notes": ["By Löwdin's projections, Cu's d orbitals hold 9.77 electrons, and dxy + dx²−y² − (dxz + dyz)/2 − dz² is −0.02, with z along the axis of Vzz. These counts move charge from anions to cations, so they compare only between sites with like neighbours, and to about 0.03 electron. A positive imbalance makes Vzz more positive, but uneven p orbitals, which aren't counted, often outweigh it."]}, "run_times": {"this_property": ["r²SCAN single point with electric field gradients (12 atoms, 180 k-points): 40 s on 4 vCPUs (Intel Xeon).", "r²SCAN single point (12 atoms, 180 k-points): 59 s on 4 vCPUs (Intel Xeon).", "Together these used 6.6 vCPU-minutes."]}}